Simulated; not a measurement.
{"formula": "HfSnO4", "space_group": "Cmmm", "property": "point defect", "of": {"defect": "interstitial H"}, "method": {"name": "r²SCAN supercell at one k-point, searched from several starting structures in PBEsol, corrected for its size, and set against HSE06's band edges", "program": "VASP 6.6.1, with our DFT code for the band edges and the permittivity, and pydefect 0.10.1 for the correction", "known_error": "Hydrogen's levels were 0.07 eV from measured ones on average in eight semiconductors, though in wide gaps it came out deep where a shallow state is also seen; formation energies were 0.5 eV off for Schottky and Frenkel pairs, nearly all in halides, and a like calculation of neutral oxygen vacancies was 0.8 eV off."}, "notes": ["Charges from +1 to −1 were calculated, in a supercell of 72 atoms whose images lie 9.6 Å apart. There, at one mean-value k-point, away from Γ, VASP relaxed twelve defect structures with PBEsol, and then, with r²SCAN, the best at each charge that the defect held. A relaxation stops, often at its first step in the second functional, once it is predicted to gain under 4 meV more in the first or 8 meV in the second, and that gain is counted. One that runs out of steps may have up to 50 meV left. The size correction (after Kumagai and Oba) uses a static permittivity of 14.2 to 17.7 by axis.", "Only its likeliest places were calculated, so a lower one may have been missed. Only the nearest neighbours are listed, so longer bonds may be left out. HSE06 often makes so wide a gap too narrow, by a few tenths of an eV or, in the widest, by over 2 eV, so levels may lie further from one edge or both than is given, and one just inside the true gap may be missed. The edges' error also passes into the formation energies of charged states, and of those with a shallow or localised carrier.", "The remaining notes are on the crystal's structure and ground state.", "The gap in r²SCAN is typically 20 to 30% too narrow, by our tests."], "values": {"host_band_gap_eV": 4.12, "stable_charges": [1, 0], "transition_levels": [{"charges": "+1/0", "above_valence_band_eV": 4.1, "below_conduction_band_eV": 0.02, "kind": "shallow donor"}], "formation_energy_with_fermi_level_at_valence_band_top_eV": {"+1": -1.87, "0": 2.22, "-1": 6.89}, "formation_energy_with_fermi_level_in_mid_gap_eV": 0.19, "growth_for_these_energies": {"favours_the_defect": "most", "chemical_potentials_from_elements_at_0_K_eV": {"H": -0.71}, "in_equilibrium_with": ["H₂ gas at 1000 K and 1 bar"]}}, "structure": {"cell": {"a": 6.779, "b": 6.831, "c": 3.201}, "sites": [["Hf", "2a", 0, 0, 0], ["Sn", "2c", 0.5, 0, 0.5], ["O", "4h", 0.1957, 0, 0.5], ["O", "4i", 0, 0.3062, 0]], "relaxed_in": "r²SCAN", "starting_structure": "a calculated one, made by putting other elements into a structure from the Materials Project or the Crystallography Open Database and relaxing it with the learned potential PET-OMat"}, "ground_state": {"method": "r²SCAN", "program": "our DFT code", "energy_above_hull_meV_per_atom": 26, "magnetic_order": "none"}, "notes_on_the_results": {"notes": ["Aligned by the mean electrostatic potential, HSE06's valence-band top lies 0.79 eV below r²SCAN's, and its conduction-band bottom 0.29 eV above r²SCAN's, whose gap is 3.04 eV with the supercell's settings. These values leave out spin–orbit coupling, which hardly changes the ground state's gap. Unless it is said below, a deep level stays put while those edges move, so its depth changes by that edge's shift.", "The level (+1/0) is shallow: no deeper state of its electron was found by a search that began in PBEsol, and a hydrogen-like model with a calculated band mass of 0.37 free-electron masses binds it by roughly 0.019 eV. No negative state was found to be stable in the gap (though the crossing (+1/−1) lies only 0.27 eV inside the conduction band).", "At a charge of +1, it has 1 O at 0.99 Å.", "At a charge of −1 it or the atoms near it can rearrange, but the best such structure that was found misses being stable by 0.56 eV where it comes nearest: it has 2 Hf at 1.85 Å, 4 O at 2.01 to 2.10 Å and 1 Sn at 2.16 Å.", "H₂ is taken as no richer than at 1000 K and 1 bar, and all else is at 0 K. Steam and hydrogen's other gaseous compounds are counted only as solids at 0 K, so in a crystal that hydrogen reduces easily the true formation energy is higher. With the Fermi level less than 1.87 eV above the valence-band top its energy is below zero, so it would form until it had pushed the Fermi level back."]}, "run_times": {"this_property": ["Our DFT code, r²SCAN single point (6 atoms, 128 k-points): 15 s on 4 vCPUs (AMD EPYC 7R43).", "Our DFT code, HSE06 single point (6 atoms, 64 k-points): 5 s on 16 vCPUs (AMD EPYC).", "Our DFT code, r²SCAN single point with band energies (6 atoms, 250 k-points, bands at 4 k-points): 7 s on 4 vCPUs (Intel Xeon Platinum 8488C).", "Our DFT code, r²SCAN DFPT Γ-point phonons, permittivity and Born charges with their ground state (6 atoms, 128 k-points, further k-points of its own for the field's response): 26 s on 4 vCPUs (Intel Xeon 6975P-C).", "pydefect, finite-size charge corrections, 15 runs: 2 to 4 s each on 4 vCPUs, summing to 40 s.", "Its runs, timed or not, include those on the perfect crystal, and any on an element, but not those behind its hull of competing phases."]}}